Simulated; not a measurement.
{"title": "On bare bixbyite Y₂O₃(111), one Y atom takes 2 acnac", "sort": "removal by an acid", "process": "A model of a step in thermal atomic layer etching. Materials and reagents are varied systematically, so this pair needn't be a known or workable etch.", "surface": "bare bixbyite Y₂O₃(111). The reacting atom is one of the top Y atoms, chosen for its low coordination. It starts with 5 O as neighbours.", "notation": "Each energy is that of its equation's right side less the left, so it's negative where energy is released. What isn't in square brackets is a gas. acnac is 4-iminopent-2-en-2-olate.", "series": [{"series": "On oxides, a metal atom takes 2 acnac", "what_changes": "the surface", "here": "bare bixbyite Y₂O₃(111)"}, {"series": "On the (111) face of a bixbyite oxide, a metal atom takes 2 acnac", "what_changes": "the compound", "here": "Y₂O₃"}, {"series": "On bare bixbyite Y₂O₃(111), one Y atom takes 2 of an anionic ligand", "what_changes": "the ligand", "here": "acnac"}, {"series": "On bare bixbyite Y₂O₃(111), one Y atom takes one acnac after another", "what_changes": "their number", "here": 2}], "method": {"slab": "The slab was cut from the bulk crystal, with 3 trilayers, of which the lowest is held. Its back is bare and relaxed. For this record DFT relaxed all but the 40 held atoms of the slab's 120 (Y₄₈O₇₂), in a periodic cell of 14.97 by 14.97 Å at 120° (1.94 nm²) that is 27.5 Å high.", "dft": "Plane-wave PAW DFT in our DFT code, with a cutoff of 570 eV (around which the plane waves fade out), the Γ point alone, Gaussian smearing of 0.02 eV and a dipole correction. Each gas is one molecule in a box, at the same cutoff. Structures were converged on r²SCAN+rVV10's own forces, to 0.03 eV/Å unless a doubt says otherwise, by our optimiser, in which a learned potential only chooses the next point. Each energy is then a single point with a search for lower electronic states, magnetic ones included. The values in HSE06-D3(BJ), rev-vdW-DF2, RPBE and ωB97M-V are such single points on r²SCAN+rVV10's structures, and not those methods' own minima or saddles. RPBE has no dispersion term, so can put a state that dispersion binds, as it does a large adsorbed molecule, far too high.", "search": "Each changed surface was searched with the potential PET-MAD-S 1.6, learned from r²SCAN without spin, with D3(BJ) added, in 432 to 720 relaxations from random starts, short hot dynamics, ligands placed anew, hops of anions and hops of protons. Only forms in which every ligand is whole and bonded to the reacting atom, and no other metal atom has moved by over 1.6 Å, were counted. Those counts include a deeper search, from new starts and with more moves of anions, for the surface with 1 acnac on its Y atom and 1 H on its O atoms and the surface with 2 acnac on its Y atom and 2 H on its O atoms. Molecules' shapes and spins were searched with the learned potential OrbMol-v2. DFT relaxed the lowest one or few of each, and its own lowest is given. A lower form may exist."}, "known_errors": ["This sort missed our check against whether acetylacetone etches oxide powders continuously, a little or not at all, which tests only an order. Over 9 cases, the energy of an atom's whole removal from one flat face in r²SCAN+rVV10 put 7 of 20 like pairs (35%) in the measured order, where the mark was 75% and chance gives 50%. So these energies alone don't tell which oxides an acid etches. No other acid was tested. Split afterwards, 4 of 6 pairs of one valence were right, but only 3 of the other 14. The likely reason is that these energies lack the entropy of the gas that is used up, and so favour a metal that takes more ligands.", "A search with twice the effort and another seed led DFT to a form of one of the changed surfaces over 0.1 eV lower in 11 of 46 repeated cases (by up to 1.33 eV). Those repeats were made without any deeper search. On halides, slabs with 1.5 to 2.1 times the atoms changed 12 cases' energies by 0.076 eV on average (2.1% of their mean size), and by at most 0.22. VASP, on the same structures and where it found the same total moments, changed 26 cases' energies by 0.035 eV on average (1.3% of their mean size), and by at most 0.18. A finer k-mesh changed 24 cases' energies by 0.007 eV on average (0.2% of their mean size), and by at most 0.08.", "With two or more ligands on the atom, one search alone can miss a far lower form. ", "Molecules and crystals passed our check of the changes between like cases, against measured or tabulated enthalpies, which include the vibrations that these energies lack. r²SCAN+rVV10's mean errors, with their shares of the enthalpies' mean size, were 0.17 eV (5%) for 19 sublimations of halides, 0.10 eV (9%) for 13 gaseous dimers and adducts, 0.31 eV (33%) for 9 gas reactions that each exchange two to four F for Cl (half of it from InF₃ alone) and 0.33 eV (35%) for 4 reactions that form gaseous acetylacetonates. In the first two groups its values mostly lie above the enthalpies. On r²SCAN+rVV10's structures the four shares were 4, 8, 50 and 52% in HSE06-D3(BJ); 11, 10, 39 and 46% in rev-vdW-DF2; 43, 42, 41 and 53% in RPBE; 4, 5, 35 and 24% in ωB97M-V.", "Energies are electronic ones, extrapolated to no smearing, with no zero-point, thermal or entropy terms and no spin–orbit coupling. They hold for this slab and coverage, and the slab's size wasn't varied for this case.", "These are differences between minima. No barrier was calculated, nor any decomposition of the ligands, and each gas is the one written molecule, though some would condense or form larger ones."], "values": [{"quantity": "energy to take up the last ligand from its acid", "definition": "[the surface with 1 acnac on its Y atom and 1 H on its O atoms] + Hacnac → [the surface with 2 acnac on its Y atom and 2 H on its O atoms]", "eV": {"r²SCAN+rVV10": -2.27, "HSE06-D3(BJ)": -2.29, "rev-vdW-DF2": -1.97, "RPBE": -0.76, "ωB97M-V": -2.42}, "agreement": "The 4 methods with dispersion agree on the sign, and span 0.45 eV, or 20% of r²SCAN+rVV10's value. RPBE, without dispersion, has the same sign as r²SCAN+rVV10."}], "notes": ["In the search for the surface with 1 acnac on its Y atom and 1 H on its O atoms, the learned potential met a form 0.62 eV below its own lowest, in which a ligand was no longer bonded to the reacting atom, and which DFT didn't calculate. That form was passed over, so the state may be metastable.", "In the search for the surface with 2 acnac on its Y atom and 2 H on its O atoms, the learned potential met a form 0.53 eV below its own lowest, in which a ligand was no longer bonded to the reacting atom, and which DFT didn't calculate. That form was passed over, so the state may be metastable.", "With 2 acnac, 1 of the surface's own O has changed site. That state's energy includes this, on which the methods can differ much."], "states": {"about": "All of these are r²SCAN+rVV10's, unless a key names another method. An atom's number is its place in the cell, and a bonded neighbour is any atom within about 1.3 times the sum of the covalent radii. A slab's gap and edges are those of the whole thin slab at its k-points, surface states and underside included, so they aren't the material's own. The dipole is the whole cell's, and is positive where its positive end is on top. Numbers differ from state to state. Positions are those of the reacting atom, its ligands and their bonded neighbours, or of the atoms around a vacancy, with the vacuum along +z.", "each": [{"state": "the starting surface", "formula": "Y₄₈O₇₂", "bonded_neighbours_Å": {"Y106": "O115 2.18, O80 2.20, O111 2.24, O109 2.24, O88 2.40"}, "bonds_that_tie_it_to_the_surface_Å": {"Y106": [2.18, 2.2, 2.24, 2.24, 2.4]}, "bader_charges_e": {"Y106": 2.19}, "gap_eV": {"r²SCAN+rVV10": 3.51, "HSE06-D3(BJ)": 4.38}, "band_edges_from_the_vacuum_eV": {"r²SCAN+rVV10": {"highest_filled": -5.7, "lowest_empty": -2.19}, "HSE06-D3(BJ)": {"highest_filled": -6.37, "lowest_empty": -1.99}}, "dipole_e_Å": 0.0, "positions_Å": "O80 9.28 3.36 11.06; O88 9.46 0.75 12.39; Y106 9.36 3.00 13.22; O109 7.29 2.23 13.59; O111 9.39 5.20 13.59; O115 11.37 2.33 13.72"}, {"state": "the surface with 1 acnac on its Y atom and 1 H on its O atoms", "formula": "Y₄₈C₅H₉NO₇₃", "other_starts_relaxed_by_dft_lie_higher_by_eV": [0.0, 0.05, 0.05], "bonded_neighbours_Å": {"Y106": "O115 2.20, O109 2.23, O80 2.25, O111 2.25, O88 2.43, O121 2.44", "H136": "O118 0.96"}, "bonds_that_tie_it_to_the_surface_Å": {"Y106": [2.2, 2.23, 2.25, 2.25, 2.43]}, "ligands'_bonds_to_metal_atoms_Å": ["acnac: O121–Y99 2.85, O121–Y106 2.44, N127–Y99 2.56"], "rise_from_its_starting_place_Å": 0.05, "bader_charges_e": {"Y106": 2.22, "O121": -1.28, "N127": -1.28, "sum over the ligands": -0.84}, "gap_eV": {"r²SCAN+rVV10": 3.35, "HSE06-D3(BJ)": 4.31}, "dipole_e_Å": 0.49}, {"state": "the surface with 2 acnac on its Y atom and 2 H on its O atoms", "formula": "Y₄₈C₁₀H₁₈N₂O₇₄", "other_starts_relaxed_by_dft_lie_higher_by_eV": [0.1, 0.1, 0.9, 0.94, 0.95, 0.97], "bonded_neighbours_Å": {"Y106": "O115 2.17, O109 2.20, O80 2.22, O88 2.23, O136 2.41, O121 2.64", "H151": "O92 0.96", "H152": "O119 0.96"}, "bonds_that_tie_it_to_the_surface_Å": {"Y106": [2.17, 2.2, 2.22, 2.23]}, "ligands'_bonds_to_metal_atoms_Å": ["acnac: O121–Y101 2.62, O121–Y104 2.57, O121–Y106 2.64, C122–Y104 2.85, N127–Y101 2.50", "acnac: O136–Y106 2.41, N142–Y99 2.55"], "rise_from_its_starting_place_Å": 0.05, "bader_charges_e": {"Y106": 2.2, "O121": -1.33, "N127": -1.3, "O136": -1.29, "N142": -1.28, "sum over the ligands": -1.69}, "gap_eV": {"r²SCAN+rVV10": 2.49, "HSE06-D3(BJ)": 3.51}, "band_edges_from_the_vacuum_eV": {"r²SCAN+rVV10": {"highest_filled": -4.87, "lowest_empty": -2.38}, "HSE06-D3(BJ)": {"highest_filled": -5.52, "lowest_empty": -2.01}}, "dipole_e_Å": 0.88, "positions_Å": "O80 9.28 3.45 11.16; O88 9.54 0.75 12.37; O92 16.78 5.25 14.36; Y99 7.52 -0.02 13.21; Y101 11.36 6.55 13.09; Y103 11.59 0.15 13.24; Y104 7.53 6.71 13.21; Y106 9.35 2.78 13.27; O109 7.23 2.19 13.40; O115 11.44 2.35 13.68; O119 14.94 2.06 14.26; O121 9.39 5.25 14.21; C122 8.88 5.48 15.41; C123 8.02 4.41 15.99; C124 8.95 6.68 16.08; C125 9.74 7.87 15.88; C126 9.34 9.04 16.74; N127 10.73 7.96 15.05; H128 7.81 4.58 17.04; H129 7.06 4.39 15.45; H130 8.46 3.42 15.88; H131 8.32 6.73 16.96; H132 9.40 8.78 17.80; H133 9.95 9.92 16.55; H134 8.29 9.29 16.53; H135 11.20 8.86 15.17; O136 9.15 1.40 15.24; C137 10.17 1.05 15.91; C138 10.88 2.12 16.70; C139 10.64 -0.27 16.00; C140 9.87 -1.42 15.70; C141 10.32 -2.71 16.33; N142 8.81 -1.41 14.92; H143 11.10 2.97 16.06; H144 10.23 2.45 17.51; H145 11.81 1.76 17.14; H146 11.53 -0.43 16.60; H147 10.89 -2.55 17.24; H148 9.45 -3.34 16.56; H149 10.96 -3.27 15.63; H150 8.31 -2.30 14.99; H151 16.72 5.34 15.31; H152 14.73 2.04 15.19"}, {"state": "Hacnac", "formula": "C₅H₉NO", "bonded_neighbours_Å": {"H1": "N8 1.02"}, "bader_charges_e": {"H1": 0.51, "O2": -1.21, "N8": -1.28}}]}, "run_times": ["r²SCAN+rVV10 relaxation in our DFT code, with the learned potential PET-MAD choosing the steps, 12 runs (120 to 152 atoms): 65 to 415 s each on 16 vCPUs (AMD EPYC, Intel Xeon).", "r²SCAN+rVV10 single point in our DFT code, with a search for lower electronic states, 12 runs (120 to 152 atoms): 183 to 573 s each on 16 vCPUs (AMD EPYC, AMD EPYC 9755, Intel Xeon, Intel Xeon 6975P-C).", "search for low forms with the learned potential PET-MAD and D3(BJ), 6 runs (122 to 152 atoms): 1,616 to 8,959 s each on 16 vCPUs (AMD EPYC, Intel Xeon).", "search for low forms with the learned potential PET-MAD and D3(BJ) (120 atoms): 2,345 s on 32 vCPUs (AMD EPYC).", "rev-vdW-DF2 single point in our DFT code, with a search for lower electronic states, 3 runs (120 to 152 atoms): 75 to 190 s each on 16 vCPUs (AMD EPYC, Intel Xeon).", "RPBE single point in our DFT code, with a search for lower electronic states, 3 runs (120 to 152 atoms): 60 to 79 s each on 16 vCPUs (AMD EPYC).", "HSE06-D3(BJ) single point in our DFT code, with a search for lower electronic states (120 atoms): 18 s on one H200.", "ωB97M-V single point in our DFT code, with a search for lower electronic states (120 atoms): 44 s on one H200.", "HSE06-D3(BJ) single point in our DFT code, with a search for lower electronic states, 2 runs (136 to 152 atoms): 24 to 25 s each on one H100.", "ωB97M-V single point in our DFT code, with a search for lower electronic states, 2 runs (136 to 152 atoms): 71 s each on one H100.", "search for a molecule's low forms with the learned potential OrbMol-v2 (16 atoms): 68 s on 8 vCPUs (Intel Xeon).", "r²SCAN+rVV10 relaxation of a molecule in our DFT code, with the learned potential OrbMol-v2 choosing the steps (16 atoms): 30 s on 16 vCPUs (AMD EPYC).", "r²SCAN+rVV10 single point of a molecule in our DFT code, with a search for lower electronic states (16 atoms): 53 s on 8 vCPUs (AMD EPYC).", "rev-vdW-DF2 single point of a molecule in our DFT code, with a search for lower electronic states (16 atoms): 33 s on 8 vCPUs (AMD EPYC).", "RPBE single point of a molecule in our DFT code, with a search for lower electronic states (16 atoms): 18 s on 8 vCPUs (AMD EPYC).", "HSE06-D3(BJ) single point of a molecule in our DFT code, with a search for lower electronic states (16 atoms): 19 s on one H200.", "ωB97M-V single point of a molecule in our DFT code, with a search for lower electronic states (16 atoms): 20 s on one H200."]}